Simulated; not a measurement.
{"formula": "Bi4V2O11", "space_group": "Cm", "property": "elastic stiffness", "method": {"name": "r²SCAN, from the stresses under small strains with the atoms relaxed, at 0 K", "program": "dft", "known_error": "In our tests of r²SCAN on semiconductors and insulators without moments, the bulk modulus was typically 6% from the measured one (167 crystals), and the shear modulus 4%, mostly too high (57)."}, "notes": ["The values leave out spin–orbit coupling.", "The remaining notes are on the crystal's structure and ground state.", "With spin–orbit coupling a gap in r²SCAN is usually too narrow, so it needn't be nearer the real one than the gap without."], "caution": "Some of these results are doubtful; see the notes after them.", "values": {"bulk_modulus_GPa": null, "shear_modulus_GPa": null, "young_modulus_GPa": null, "poisson_ratio": null, "elastically_stable": null, "elastic_constants_GPa": null, "density_g_per_cm3": 7.2}, "structure": {"cell": {"a": 6.054, "b": 14.491, "c": 5.967, "beta": 101.22}, "sites": [["Bi", "4b", 0, 0.1653, 0], ["Bi", "4b", -0.0071, 0.3308, 0.5028], ["V", "2a", 0.4486, 0, 1.0067], ["V", "2a", 0.9811, 0, 0.5337], ["O", "2a", 0.0846, 0, 0.2999], ["O", "2a", 0.2053, 0, 0.7801], ["O", "2a", 0.6775, 0, 0.899], ["O", "4b", 0.2113, 0.2482, 0.8309], ["O", "4b", 0.1438, 0.234, 0.3171], ["O", "4b", 0.3372, 0.3993, 0.5449], ["O", "4b", 0.4376, 0.0995, 0.1566]], "relaxed_in": "r²SCAN", "starting_structure": "a calculated one from the Materials Project"}, "ground_state": {"method": "r²SCAN", "program": "dft", "energy_above_hull_meV_per_atom": 39, "magnetic_order": "none"}, "notes_on_the_results": {"notes": ["A strain of about 1% moves atoms by up to 0.65 Å, too far for the stresses to be taken as linear in it, so there are no reliable elastic constants. The crystal is very soft along that motion, or unstable. Atoms of the site O1, counting that element's sites in the structure's order, move furthest, one of them roughly along [212], under the strain ε₅ = +1.5%, ε₆ = −1.5% (x along a and y in the plane of a and b).", "A linear fit to the stresses all the same gives, in GPa, C₁₁ = 73.5, C₁₂ = 37.5, C₁₃ = 38.5, C₂₂ = 51.1, C₂₃ = 26.2, C₃₃ = 84.2, C₄₄ = −13.4, C₅₅ = 3.3, C₆₆ = −21.0, C₁₅ = 35.6, C₂₅ = −6.5, C₃₅ = 9.4, C₄₆ = −45.1 (atoms relaxed under strains of about 1%, x along a and y in the plane of a and b). By those the crystal would be mechanically unstable. These numbers may be far off, and don't count as results.", "The remaining notes are on the crystal's structure and ground state.", "The crystal's relaxation moved far from the starting structure.", "Such an estimate is often off by about 10 meV per atom. The estimate rests on a structure that a learned potential relaxed, and DFT didn't.", "Another structure of this formula, one from the Materials Project in space group P2_1/c, lies 34 meV per atom below the crystal.", "Without spin–orbit coupling, a wide gap in r²SCAN of an oxide of Bi is typically within about 10% of the measured edge of absorption."]}, "run_times": {"this_property": ["r²SCAN relaxation in a fixed cell for the elastic constants, 8 runs (17 atoms, 80 k-points): from 28 s (6 steps) to 85 s (10 steps) on 16 vCPUs (AMD EPYC), summing to 7.2 min."]}}